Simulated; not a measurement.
{"formula": "Na3ZrV2S6", "space_group": "C2/m", "property": "magnetic ground state among collinear orders", "method": {"name": "r²SCAN", "program": "dft", "known_error": "On insulators without a U in our tests, it told rightly whether a magnet has a net moment or is an antiferromagnet in 124 of 135, missed measured ordered moments by 0.4 μB on average, and gave an order to 9 of 22 that really have none. Its competing phases and elements may have used any of our builds. Put on one zero, their energies agreed within 0.13 meV per atom in nine of ten, but about one magnetic run in fifty ended in another state."}, "notes": ["The moments are spins alone, and a site's is that within a sphere whose radius is about 0.4 of its atom's shortest bond."], "caution": "Some of these results are doubtful; see the notes after them.", "values": {"magnetic_order": "antiferromagnetic", "kind_of_order_is_decided_in_this_method": true, "net_moment_μB_per_formula_unit": 0.0, "site_moments_μB": {"V": [2.01, -2.01]}, "list_of_orders_from_another_structure_or_filling": [{"order": "the ground state's order (spins opposed in 1/3 of the V–V pairs at 3.65 Å, 3/4 at 6.89 Å and all at 7.31 Å)", "energy_meV_per_magnetic_atom": -1.4}, {"order": "parallel spins", "energy_meV_per_magnetic_atom": 0}, {"order": "spins opposed in 1/3 of the V–V pairs at 3.65 Å, 1/4 at 6.89 Å and all at 7.31 Å", "energy_meV_per_magnetic_atom": 0.6}, {"order": "spins opposed in none of the V–V pairs at 3.65 Å, all at 6.89 Å and none at 7.31 Å", "energy_meV_per_magnetic_atom": 1.7}, {"order": "spins opposed in all of the V–V pairs at 3.65 Å, half at 6.89 Å and all at 7.31 Å", "energy_meV_per_magnetic_atom": 33}]}, "structure": {"cell": {"a": 6.251, "b": 10.97, "c": 6.938, "beta": 107.66}, "sites": [["Na", "2a", 0, 0, 0], ["Na", "4g", 0, 0.3361, 0], ["Zr", "2d", 0, 0.5, 0.5], ["V", "4h", 0, 0.1722, 0.5], ["S", "4i", 0.2277, 0, 0.7099], ["S", "8j", 0.2436, 0.3305, 0.7158]], "relaxed_in": "r²SCAN", "starting_structure": "a calculated one from the Alexandria database"}, "ground_state": {"method": "r²SCAN", "program": "dft", "energy_above_hull_meV_per_atom": 0}, "notes_on_the_results": {"notes": ["By their coarse meshes of k-points, the list's energies can be several meV off.", "The runs in the list of orders had another structure, spin state or filling of the orbitals than the ground state, so their energies don't measure the coupling of its spins.", "Spins are opposed in half of the V–V pairs at 3.56 Å and in none at 3.78 Å. The spins form (1 1 −1) layers 1.6 to 3.1 Å apart, two up and two down.", "This is the lowest state found from 15 collinear starts. The list's distances and energies, per V, are from rougher runs with fewer k-points, on the structure to which parallel spins first relaxed. With the two compared states relaxed and with the full k-points, this state lies 10.7 meV per V below parallel spins. The list leaves out further states, from +3.3 up. In the list, the states at 0, +0.6, +1.7 and +33 are metals.", "Parallel spins gain 31 meV per V by a distortion that changes the crystal's symmetry, to which an opposed order led, and the comparison allows for that.", "In its magnetic order, a distortion strains the crystal by up to 0.8% and shifts atoms by up to 0.08 Å, which is averaged out in the structure that is given. Before that averaging, V has 6 S at 2.45 to 2.55 Å.", "Without a U, the gap in r²SCAN of a compound with moments on an open d shell can be several times too narrow."]}}